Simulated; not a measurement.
{"formula": "TlSc2F7", "space_group": "Cmmm", "property": "phonon spectrum", "method": {"name": "harmonic phonons by finite displacements in r²SCAN", "program": "The DFT code for the forces and phonopy 4.13 for the interpolation, with our own scripts for the force constants and sums", "known_error": "In our tests of r²SCAN on insulators without moments, the highest optical frequency at Γ, without any longitudinal shift, was typically 1.3% from the measured one (91 crystals) and the entropy at 298 K 1.2% (62), with nine in ten within about 6 and 4%, but one soft polar mode was 30% too low."}, "notes": ["The force constants are from frozen waves at 8 distinct wavevectors, on a superlattice that is at least 13 Å across.", "The LO–TO splitting is from Born charges and ε∞ found by perturbation theory with r²SCAN.", "The optical frequencies at Γ are without the shift of the longitudinal modes.", "The sums over the modes are given whether or not the crystal survives to each temperature, and leave out anharmonicity and thermal expansion.", "An instability between the calculated wavevectors could be missed, as could a weak one to a uniform strain.", "The Debye temperature is that of a Debye spectrum with the same mean frequency, and can lie far from the usual one, which rests on the sound waves.", "The dispersion's lines are in the reciprocal axes of the conventional cell, and run from Γ up to the wave that doubles the primitive cell. A point with * is interpolated, which is least sure for the lowest branches, and can make a real mode imaginary. At ζ = 0 the longitudinal modes have their shift for that direction.", "Wavevectors q are in the reciprocal axes of the conventional cell. After ≡ comes the shortest equivalent one.", "The vibrations are calculated without spin–orbit coupling, which can shift them with such heavy atoms.", "The remaining notes are on the crystal's structure and ground state.", "The gap of a halide in r²SCAN is typically 25 to 35% too narrow, by our tests."], "caution": "Some of these results are doubtful; see the notes after them.", "structure": {"cell": {"a": 6.532, "b": 10.792, "c": 4.068}, "sites": [["Tl", "2a", 0, 0, 0], ["Sc", "4j", 0, 0.3088, 0.5], ["F", "2c", 0.5, 0, 0.5], ["F", "4i", 0, 0.302, 0], ["F", "8q", 0.1895, 0.1475, 0.5]], "relaxed_in": "r²SCAN", "starting_structure": "a calculated one, made by putting other elements into a structure from the Materials Project or the Crystallography Open Database and relaxing it with the learned potential PET-OMat"}, "values": {"has_imaginary_modes": null, "highest_frequency_cm-1": 607, "optical_frequencies_at_gamma_cm-1": [46, 52, 73, 115, 126, 139, 150, 151, 159, 168, 182, 183, 186, 236, 289, 314, 322, 347, 362, 364, 368, 377, 449, 449, 451, 493, 526], "highest_longitudinal_frequency_at_gamma_cm-1": 605, "frequencies_at_zone_boundary_cm-1": {"q = (1, 0, 1/2) ≡ (0, 1, 1/2)": [7, 51, 61, 66, 69, 107, 117, 123, 147, 170, 174, 179, 186, 204, 244, 251, 252, 336, 347, 347, 357, 392, 406, 418, 425, 434, 460, 467, 559, 573], "q = (1/2, 1/2, 1/2)": [21, 36, 57, 59, 87, 103, 111, 114, 119, 189, 202, 207, 217, 229, 241, 248, 248, 286, 328, 354, 376, 407, 407, 411, 413, 424, 464, 470, 563, 574], "q = (0, 0, 1/2)": [24, 36, 61, 62, 73, 78, 80, 83, 104, 172, 192, 198, 198, 220, 251, 284, 304, 320, 343, 353, 359, 368, 373, 382, 442, 445, 453, 459, 562, 570], "q = (1, 0, 0) ≡ (0, 1, 0)": [29, 33, 58, 62, 73, 83, 106, 131, 134, 149, 154, 170, 176, 179, 187, 214, 221, 238, 257, 342, 350, 367, 370, 449, 451, 451, 453, 484, 515, 521], "q = (1/2, 1/2, 0)": [33, 38, 56, 69, 84, 97, 110, 112, 139, 149, 151, 158, 176, 214, 214, 221, 227, 256, 263, 293, 342, 384, 392, 411, 450, 450, 458, 477, 486, 574]}, "dispersion_cm-1": {"(ζ, 0, 0)": {"ζ = 0": [0, 0, 0, 46, 63, 73, 115, 126, 139, 150, 151, 159, 176, 182, 183, 194, 236, 289, 322, 335, 347, 364, 368, 377, 449, 449, 451, 493, 526, 548], "ζ = 1/2*": [30, 39, 49, 59, 93, 100, 107, 128, 133, 146, 150, 151, 181, 192, 219, 224, 239, 253, 272, 284, 342, 367, 401, 411, 449, 451, 458, 471, 531, 544], "ζ = 1": [29, 33, 58, 62, 73, 83, 106, 131, 134, 149, 154, 170, 176, 179, 187, 214, 221, 238, 257, 342, 350, 367, 370, 449, 451, 451, 453, 484, 515, 521]}, "(0, ζ, 0)": {"ζ = 0": [0, 0, 0, 46, 52, 96, 115, 126, 139, 150, 151, 159, 168, 182, 186, 187, 236, 289, 314, 322, 362, 364, 368, 377, 449, 449, 451, 485, 493, 578], "ζ = 1/2*": [30, 30, 54, 62, 67, 88, 105, 111, 141, 146, 157, 168, 169, 180, 184, 191, 236, 268, 281, 332, 355, 369, 370, 406, 449, 451, 451, 489, 499, 557], "ζ = 1": [29, 33, 58, 62, 73, 83, 106, 131, 134, 149, 154, 170, 176, 179, 187, 214, 221, 238, 257, 342, 350, 367, 370, 449, 451, 451, 453, 484, 515, 521]}, "(0, 0, ζ)": {"ζ = 0": [0, 0, 0, 52, 66, 73, 115, 126, 139, 150, 151, 159, 168, 182, 183, 186, 289, 293, 314, 322, 347, 362, 364, 368, 377, 449, 449, 493, 526, 605], "ζ = 1/4*": [28, 43, 59, 60, 64, 84, 98, 110, 123, 168, 171, 189, 191, 194, 225, 275, 287, 313, 317, 347, 349, 361, 362, 366, 377, 447, 448, 478, 560, 603], "ζ = 1/2": [24, 36, 61, 62, 73, 78, 80, 83, 104, 172, 192, 198, 198, 220, 251, 284, 304, 320, 343, 353, 359, 368, 373, 382, 442, 445, 453, 459, 562, 570]}}, "density_of_states": {"bin_width_cm-1": 40, "percent_of_modes": [5, 9, 11, 8, 11, 9, 5, 5, 9, 7, 7, 7, 2, 2, 4, 0]}, "mean_frequency_cm-1": 258, "mean_frequency_by_element_cm-1": {"Tl": 46, "Sc": 303, "F": 275}, "debye_temperature_of_the_mean_frequency_K": 494, "widest_gap_cm-1": 0, "zero_point_energy_meV_per_atom": 47.9, "vibrational_free_energy_meV_per_atom": {"50 K": 47, "100 K": 44, "200 K": 28, "298 K": 4, "600 K": -110, "1000 K": -319}, "vibrational_entropy_J_per_K_mol_atoms": {"50 K": 3.7, "100 K": 9.5, "200 K": 19.8, "298 K": 27.7, "600 K": 43.7, "1000 K": 56.1}, "isochoric_heat_capacity_J_per_K_mol_atoms": {"50 K": 5.6, "100 K": 11.3, "200 K": 18.3, "298 K": 21.3, "600 K": 23.9, "1000 K": 24.6}, "isochoric_specific_heat_at_298_K_J_per_g_K": 0.499, "mean_on_site_force_constant_N_per_m": {"Tl": 35, "Sc": 286, "F": 110}, "rms_displacement_along_one_axis_at_298_K_Å": null, "rms_displacement_along_one_axis_at_0_K_Å": null, "rms_displacement_by_axis_at_298_K_Å": null}, "ground_state": {"method": "r²SCAN", "program": "dft", "energy_above_hull_meV_per_atom": 0, "magnetic_order": "none"}, "notes_on_the_results": {"notes": ["The mode of 7 cm⁻¹ at q = (1, 0, 1/2) ≡ (0, 1, 1/2) is within the calculation's noise of zero, and so might be imaginary.", "The zone's boundary is listed only where a wave doubles the cell. The softest mode there has 78% of its kinetic energy on Tl and 22% on F, and moves the atoms mostly along a. Tl moves furthest.", "The spectrum has no gap wider than 6 cm⁻¹.", "A mode at Γ or on the zone's boundary is too soft, beside the calculation's noise, to be sure of its frequency or that it's real, so the displacements are unsettled and may be far off, and the sums at 50 to 200 K are less sure than the rest."]}, "run_times": {"this_property": ["r²SCAN single point, 13 runs (10 atoms, 128 k-points): 9 to 32 s each on 4 vCPUs (Intel Xeon), summing to 4.4 min.", "r²SCAN single point, 53 runs: from 7 s (20 atoms, 4×4×4 k-mesh) to 54 s (40 atoms, 32 k-points) on 16 vCPUs, summing to 23 min.", "r²SCAN DFPT permittivity and Born charges with their ground state (10 atoms, 72 k-points, further k-points of its own for the field's response): 12 s on 16 vCPUs (Intel Xeon).", "phonopy, phonon spectrum and thermal properties from given force constants (10 atoms): 4 s on 4 vCPUs (AMD EPYC).", "phonopy, phonon density of states from given force constants (10 atoms): 3 s on 4 vCPUs (AMD EPYC).", "phonopy, phonon dispersion from given force constants (10 atoms): 2 s on 4 vCPUs (AMD EPYC).", "Together these used 6.4 vCPU-hours."]}}